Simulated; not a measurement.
{"formula": "CdS", "space_group": "P6_3mc", "property": "self-trapping of a carrier as a small polaron", "of": {"carrier": "hole"}, "method": {"name": "r²SCAN+rVV10 supercell at one k-point, searched from several distortions in PBEsol, with the carrier's self-interaction avoided by taking its energy from an orbital of the distorted, neutral cell and its forces from a run with a twentieth of it", "program": "VASP 6.6.1, with our DFT code for the permittivities", "known_error": "In 34 cases in oxides and halides, of which only three were free holes, it agreed with measurement on whether a carrier traps itself."}, "notes": ["The remaining notes are on the crystal's structure and ground state.", "A crystal with this formula and space group has been made, but this one began from another, predicted structure, and needn't have the same arrangement of atoms.", "The gap in r²SCAN+rVV10 is typically 20 to 30% too narrow, by our tests."], "values": {"trapping_energy_eV": 0.0}, "structure": {"cell": {"a": 4.141, "c": 13.489}, "sites": [["Cd", "2a", 0, 0, 0], ["Cd", "2b", "1/3", "2/3", 0.2502], ["S", "2a", 0, 0, 0.188], ["S", "2b", "1/3", "2/3", 0.4382]], "relaxed_in": "r²SCAN+rVV10", "starting_structure": "a calculated one from the Alexandria database"}, "ground_state": {"method": "r²SCAN+rVV10", "program": "our DFT code", "energy_above_hull_meV_per_atom": 0, "magnetic_order": "none"}, "notes_on_the_results": {"notes": ["The supercell has 56 atoms, and its images lie 11.0 Å apart. In that cell, at one mean-value k-point, away from Γ, VASP relaxed four starting distortions with PBEsol, in which none bound the hole, and then the likeliest of them with r²SCAN+rVV10. In r²SCAN+rVV10, at that k-point, the undistorted cell's highest filled orbital is 78% on S and 22% on Cd, counting only what lies within spheres about the atoms.", "No self-trapped hole was found. From the likeliest starting structure it spread too far to count as localised in both functionals, even when the forces that it exerts on the atoms were artificially increased. So the trapping energy is given as 0. A large polaron, wider than the cell, isn't ruled out.", "A starting distortion around a single atom was calculated for S and Cd. The valence-band top is mixed with Cd's 4d levels, which r²SCAN+rVV10 puts too high. That favours a free hole, so a hole that would trap itself may have been missed."]}, "run_times": {"this_property": ["Our DFT code, r²SCAN single point, 2 runs (8 atoms): 5 s (72 k-points) and 13 s (243 k-points) on 4 vCPUs (AMD EPYC).", "Our DFT code, r²SCAN single point with band energies, 2 runs (8 atoms, 72 k-points): 8 s (bands at 46 k-points) and 9 s (bands at 3 k-points) on 4 vCPUs (AMD EPYC).", "Our DFT code, r²SCAN DFPT Γ-point phonons, permittivity and Born charges with their ground state (8 atoms, 98 k-points, 300-point k-mesh for the density and further k-points of its own for the field's response): 65 s on 16 vCPUs (AMD EPYC).", "pydefect, finite-size charge corrections: 2 s on 4 vCPUs (Intel Xeon)."]}}